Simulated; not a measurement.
{"conductor": "ZrN (rock salt)", "space_group": "Fm-3m (225)", "shape": "a free-standing wire along [111]", "atoms_in_the_bare_cut's_repeat": "Zr5N5", "nominal_diameter_nm_at_r²SCAN's_lattice": 0.44, "series": ["The wires of ZrN (rock salt) along [111]"], "about": "The ballistic conductance counts the channels that are open along the current, with the atoms at rest. It's the most that this perfect periodic structure could pass, with ideal contacts, and isn't a resistivity: a real line conducts far less once it's longer than a mean free path, and roughness can scatter its surface's states most.", "method": "Plane-wave PAW DFT in VASP, in r²SCAN, PBEsol and RPBE, at 450 eV, with the datasets N and Zr_sv, about 11 Å of vacuum and no dipole correction. The structure is r²SCAN's, and in PBEsol and RPBE it's scaled evenly to that method's own bulk volume, without being relaxed again. The self-consistent run, which gives the work function, has a Gaussian smearing of 0.06 eV, and k-points that span 60 Å or more. In its fixed potential we took the bands and their slopes at 32 k-points in r²SCAN, on a mesh that is 4 times as fine near the Fermi level. Our own script then continued each level linearly across its cell of that mesh, found the chemical potential at 300 K, and averaged the number of open channels over the electrons' energies. The bulk's values are calculated likewise, along the same direction. The nominal diameter and cross-section are those of a cylinder that holds the conductor's atoms at the bulk's mean volume for an atom. The excess energy is at 0 K, over as much of the bulk crystal as its atoms make. 1 fΩ m² is 10⁻¹⁵ Ω m², and one quantum is 77.5 µS.", "structure_found_by": "Of the round cuts of about this diameter through the crystal, we took the one that breaks the fewest bonds for its girth and keeps near the formula, by a count of bonds and not by DFT. It keeps r²SCAN's bulk lattice along its axis, in the shortest repeat. PBEsol relaxed all its atoms, both as cut and from a shaken start with no symmetry. The shaken one ended no lower, to within 5 meV, so r²SCAN then relaxed the other. Longer repeats and other packings weren't searched, so it needn't be the lowest form, and a real wire might reconstruct or break up. r²SCAN's relaxation has 0.1 eV of smearing, and k-points that span 80 Å or more. With those it also tried a start with parallel moments and one with mixed signs. The cell is 0.193 eV lower with moments, so it was relaxed again with them, and the other methods start from those. Each method's final run also started from larger moments, whose state is taken, with no further relaxation, if it's over 3 meV lower. r²SCAN was also searched again with its final run's settings, from parallel and mixed moments, and the lowest settled state is taken if it's over 3 meV lower, in that method alone and with no further relaxation. Another magnetic order may be lower still.", "tests": "Our sums gave free electrons' exact conductance within 1% in one, two and three dimensions, but they can miscount at a node or a small gap, usually upwards, unless the mesh there is very fine. Several metals' bulk conductances are within about 1% of those that a second code, our DFT code, gave by another method, and CoSi's and CuAl2's within 3%. A finer mesh moved most tested bulks' by at most about 1%. In six wires, of Cu, Ru, Mo, NiAl, CoSi and NbAs, a cutoff of 600 eV, 5 Å more vacuum or denser k-points in the self-consistent run moved r²SCAN's conductance by at most 1.3%, its excess energy by 0.2% and its work function by 0.09 eV (2%). Two other settings matter more. ", "lab_check": "The conductance hasn't been checked against measurements. The work functions missed our check, on 24 clean faces of ten elements, in films of 1.5 nm or more, against Derry, Kern and Worth's recommended values (as arXiv:1902.07811 quotes them). On average r²SCAN's were 0.28 eV (5.9%) off, PBEsol's 0.20 eV (4.2%) and RPBE's 0.41 eV (8.7%), mostly too low, where our mark was 5%. Their changes between faces were 38 to 43% off, against a mark of 35%, though about 89% had the right sign.", "doubts": ["Some of these results are doubtful; see the notes after them."], "results": {"r²SCAN": {"ballistic_conductance_along": {"[111]": {"in_quanta_of_2e2_over_h": 0.0, "per_area_of_the_cross_section_per_fOhm_m2": 0.0, "the_bulk's_per_fOhm_m2": 1.16, "over_the_bulk's": 0.0, "quanta_with_the_chemical_potential_shifted_by_eV": {"-0.2": 0.005, "-0.1": 0.0001, "+0.1": 0.0001, "+0.2": 0.0063}, "conductivity_over_the_bulk's_if_all_states_had_one_lifetime": 0.0}}, "gap_eV": 0.62, "density_of_states_at_the_chemical_potential_per_eV_and_atom_of_the_conductor": 0.0, "the_bulk's_density_of_states": 0.323, "work_function_eV": 2.93, "excess_energy_eV_per_atom": 1.889, "excess_energy_per_nominal_surface_J_m2": 2.76, "moments_in_the_atoms'_spheres_muB": {"least": -0.03, "most": 0.18, "sum": 0.42}}, "PBEsol": {"lengths_scaled_by": 0.9931, "ballistic_conductance_along": {"[111]": {"in_quanta_of_2e2_over_h": 0.008, "per_area_of_the_cross_section_per_fOhm_m2": 0.0041, "the_bulk's_per_fOhm_m2": 1.18, "over_the_bulk's": 0.0035, "quanta_with_the_chemical_potential_shifted_by_eV": {"-0.2": 0.251, "-0.1": 0.154, "+0.1": 0.117, "+0.2": 0.397}, "conductivity_over_the_bulk's_if_all_states_had_one_lifetime": 0.0002}}, "gap_eV": 0.25, "density_of_states_at_the_chemical_potential_per_eV_and_atom_of_the_conductor": 0.021, "the_bulk's_density_of_states": 0.324, "work_function_eV": 3.02, "excess_energy_eV_per_atom": 1.982, "excess_energy_per_nominal_surface_J_m2": 2.94, "moments_in_the_atoms'_spheres_muB": {"least": -0.02, "most": 0.16, "sum": 0.5}}, "RPBE": {"lengths_scaled_by": 1.0071, "ballistic_conductance_along": {"[111]": {"in_quanta_of_2e2_over_h": 0.0017, "per_area_of_the_cross_section_per_fOhm_m2": 0.0009, "the_bulk's_per_fOhm_m2": 1.15, "over_the_bulk's": 0.0007, "quanta_with_the_chemical_potential_shifted_by_eV": {"-0.2": 0.329, "-0.1": 0.0449, "+0.1": 0.0294, "+0.2": 0.359}, "conductivity_over_the_bulk's_if_all_states_had_one_lifetime": 0.0001}}, "gap_eV": 0.33, "density_of_states_at_the_chemical_potential_per_eV_and_atom_of_the_conductor": 0.0047, "the_bulk's_density_of_states": 0.344, "work_function_eV": 2.9, "excess_energy_eV_per_atom": 1.574, "excess_energy_per_nominal_surface_J_m2": 2.27, "moments_in_the_atoms'_spheres_muB": {"least": -0.03, "most": 0.15, "sum": 0.51}}, "PBEsol+SOC": {"no_result": "It's magnetic in PBEsol, and we added spin–orbit coupling only where there are no moments."}}, "agreement_on_the_conductance_per_area": {"[111]": {"range_across_methods_as_percent_of_their_mean": 249, "it_is": "below the bulk's in every method"}}, "inside_the_wire": {"about": "In r²SCAN.", "a_bond_joins_atoms_of_the_ideal_cut_within_A": 2.75, "percent_of_the_bulk's_bonds_lost": 53, "mean_change_in_a_bond's_length_percent": -10.3, "widest_distance_across_between_nuclei_A": 3.4, "percent_of_atoms_that_lost_a_bond": 100}, "structure_in_r²SCAN": {"repeat_A": [[7.9368, 0.0, 0.0]], "currents'_directions": {"[111]": [1.0, 0.0, 0.0]}, "atoms_A": [["Zr", 0.0, 3.265, 6.215], ["N", 3.968, 3.458, 6.329], ["Zr", 5.518, 3.708, 7.911], ["Zr", 2.42, 4.956, 5.75], ["N", 6.453, 4.755, 6.336], ["N", 1.483, 4.121, 7.445], ["Zr", 5.218, 4.259, 4.931], ["N", 1.22, 4.014, 4.677], ["Zr", 2.717, 2.655, 7.724], ["N", 6.718, 2.308, 7.634]], "their_moments_muB": [-0.03, -0.03, 0.18, 0.18, 0.0, 0.0, 0.09, -0.03, 0.09, -0.03]}, "notes_on_the_results": {"doubts": ["It has moments in r²SCAN, unlike the bulk in these runs. r²SCAN tends to overestimate a metal's moments, so they may be too large or spurious.", "In r²SCAN, PBEsol and RPBE it has a gap, so only thermal carriers conduct, and their number is very unsure, as these functionals usually underestimate gaps. The work function is then counted from within that gap."]}, "run_times": ["r²SCAN relaxation of a bulk crystal, in VASP, 2 runs (2 atoms): 19 to 39 s each on 16 vCPUs (AMD EPYC, Intel Xeon).", "r²SCAN bands of a bulk crystal, in VASP (2 atoms): 324 s on 16 vCPUs (Intel Xeon).", "PBEsol relaxation of a bulk crystal, in VASP, 2 runs (2 atoms): 15 to 22 s each on 16 vCPUs (AMD EPYC).", "PBEsol bands of a bulk crystal, in VASP (2 atoms): 155 s on 16 vCPUs (AMD EPYC).", "RPBE relaxation of a bulk crystal, in VASP, 2 runs (2 atoms): 8 to 14 s each on 16 vCPUs (AMD EPYC, Intel Xeon).", "RPBE bands of a bulk crystal, in VASP (2 atoms): 183 s on 16 vCPUs (Intel Xeon).", "PBEsol bands with spin–orbit coupling of a bulk crystal, in VASP (2 atoms): 1,030 s on 16 vCPUs (AMD EPYC).", "PBEsol relaxation of a wire, in VASP, 2 runs (10 atoms): 169 to 247 s each on 32 vCPUs (AMD EPYC).", "r²SCAN relaxation of a wire, in VASP, 2 runs (10 atoms): 170 to 573 s each on 32 vCPUs (AMD EPYC, Intel Xeon).", "r²SCAN single point of a wire, in VASP, 5 runs (10 atoms): 158 to 970 s each on 32 vCPUs (AMD EPYC, Intel Xeon).", "r²SCAN bands of a wire, in VASP (10 atoms): 876 s on 32 vCPUs (Intel Xeon).", "r²SCAN single point of a bulk crystal, in VASP (2 atoms): 50 s on 16 vCPUs (AMD EPYC).", "PBEsol bands of a wire, in VASP (10 atoms): 371 s on 32 vCPUs (AMD EPYC).", "PBEsol single point of a wire, in VASP (10 atoms): 59 s on 32 vCPUs (AMD EPYC).", "PBEsol single point of a bulk crystal, in VASP (2 atoms): 44 s on 16 vCPUs (AMD EPYC).", "RPBE bands of a wire, in VASP (10 atoms): 514 s on 32 vCPUs (AMD EPYC).", "RPBE single point of a wire, in VASP (10 atoms): 67 s on 32 vCPUs (AMD EPYC).", "RPBE single point of a bulk crystal, in VASP (2 atoms): 27 s on 16 vCPUs (AMD EPYC)."]}